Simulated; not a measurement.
{"formula": "ZnSn2F6", "space_group": "P2_1/c", "property": "Seebeck coefficient against doping and temperature", "of": {"carriers": "electrons"}, "method": {"name": "Boltzmann equation at a constant relaxation time, on HSE06's bands with spin–orbit coupling, as our own script fitted them to its levels and r²SCAN's", "program": "The DFT code and BoltzTraP2 26.3.1", "known_error": "In our only tests with gaps over 1 eV in r²SCAN, on three oxides and TiCoSb, whose gaps reach 2.2 eV, it fell short of all 14 measured coefficients, typically by a third."}, "notes": ["BoltzTraP2 interpolated the bands from 266 k-points that symmetry leaves distinct, and misses further points near the edges by about 1 meV.", "Each mass is that of one parabolic band with as many electrons and the same conductivity or Seebeck coefficient.", "The values without an axis are for grains of all orientations side by side. In so low a symmetry the axes are the conductivity's principal ones, which are found anew at each doping and temperature.", "While one sign of carrier conducts, the coefficient depends on how the relaxation time changes with energy, and not on its length. The second set of values has scattering in proportion to the density of states, which in doped crystals missed measurements by more, nearly always falling short, and sometimes had the wrong sign.", "The highest power factor is sought among the dopings of 10¹⁷ to 10²¹ per cm³ that give the coefficient the carriers' own sign, and leave the Fermi level within 0.5 eV of the gap.", "Doping only moves the Fermi level in the static crystal's bands, which is crude at 10²¹ per cm³. Phonon drag and polarons are left out, and whether the crystal can be so doped or so heated isn't calculated.", "The remaining notes are on the crystal's structure and ground state.", "The gap of a halide in r²SCAN is typically 25 to 35% too narrow, by our tests."], "structure": {"cell": {"a": 5.561, "b": 7.785, "c": 9.165, "beta": 124.12}, "sites": [["Zn", "2a", 0, 0, 0], ["Sn", "4e", 0.2749, 0.1281, 0.7435], ["F", "4e", 0.1853, 0.11, 0.2384], ["F", "4e", 0.2889, 0.6965, 0.6062], ["F", "4e", 0.2969, 0.1322, 0.9807]], "relaxed_in": "r²SCAN", "starting_structure": "a calculated one from the Alexandria database"}, "values": {"net_doping_per_cm3": [1e+18, 1e+19, 1e+20, 1e+21], "seebeck_coefficient_microvolt_per_K": {"300 K": [-584, -388, -204, -65], "600 K": [-684, -486, -291, -116], "900 K": [-732, -533, -336, -149]}, "seebeck_coefficient_with_scattering_by_density_of_states_microvolt_per_K": {"300 K": [-509, -314, -143, -33], "600 K": [-617, -419, -229, -69], "900 K": [-672, -474, -279, -102]}, "seebeck_coefficient_by_axis_microvolt_per_K": {"best conducting": {"300 K": [-582, -386, -203, -67], "600 K": [-684, -486, -291, -118], "900 K": [-731, -533, -336, -148]}, "second": {"300 K": [-581, -384, -200, -59], "600 K": [-675, -477, -282, -107], "900 K": [-722, -524, -327, -140]}, "third": {"300 K": [-596, -399, -214, -70], "600 K": [-696, -498, -303, -127], "900 K": [-746, -547, -350, -161]}}, "conductivity_over_relaxation_time_1e18_per_ohm_m_s": {"300 K": [0.019, 0.19, 2.0, 19], "600 K": [0.019, 0.19, 1.9, 18], "900 K": [0.018, 0.18, 1.8, 16]}, "conductivity_over_relaxation_time_by_axis_1e18_per_ohm_m_s": {"best conducting": {"300 K": [0.026, 0.26, 2.6, 25], "600 K": [0.025, 0.25, 2.5, 24], "900 K": [0.023, 0.23, 2.3, 22]}, "second": {"300 K": [0.021, 0.21, 2.1, 19], "600 K": [0.02, 0.2, 1.9, 17], "900 K": [0.017, 0.17, 1.7, 15]}, "third": {"300 K": [0.012, 0.12, 1.2, 13], "600 K": [0.012, 0.12, 1.3, 13], "900 K": [0.012, 0.12, 1.2, 12]}}, "fermi_level_above_the_conduction_band_bottom_eV": {"300 K": [-0.1, -0.04, 0.03, 0.17], "600 K": [-0.27, -0.15, -0.03, 0.15], "900 K": [-0.46, -0.29, -0.1, 0.12]}, "conductivity_mass_in_electron_masses": {"300 K": [1.4, 1.4, 1.4, 1.5], "600 K": [1.5, 1.5, 1.5, 1.6], "900 K": [1.6, 1.6, 1.6, 1.7]}, "seebeck_mass_in_electron_masses": {"300 K": [2.0, 2.0, 2.1, 2.2], "600 K": [2.2, 2.2, 2.2, 2.2], "900 K": [2.1, 2.1, 2.1, 2.0]}, "highest_power_factor_over_relaxation_time_1e10_W_per_m_K2_s": {"300 K": 10, "600 K": 25, "900 K": 36}, "doping_at_that_power_factor_per_cm3": {"300 K": 3e+20, "600 K": 6e+20, "900 K": 8e+20}, "seebeck_coefficient_at_that_power_factor_microvolt_per_K": {"300 K": -122, "600 K": -148, "900 K": -169}, "gap_of_these_bands_eV": 5.08}, "ground_state": {"method": "r²SCAN", "program": "dft", "energy_above_hull_meV_per_atom": 22, "magnetic_order": "none"}, "notes_on_the_results": {"notes": ["The bands are r²SCAN's, corrected by a fit to HSE06's own levels at 36 k-points. Near the edges the fit misses a point that is left out of it by about 2 meV, on average.", "The bands have a gap of 5.08 eV, against a gap of 4.35 eV in r²SCAN with spin–orbit coupling.", "Within 0.3 eV of their bottom, the conduction bands have minima at the zone-boundary point k = (0.5, 0.5, −0.5) (one valley) and at the zone-boundary point k = (0.5, 0.5, −0.5) (one valley, 0.04 eV higher). Here k is in the reciprocal axes of the conventional cell. Valleys with a barrier of under 15 meV between them count as one."]}, "run_times": {"this_property": ["r²SCAN+SOC single point with band energies, 8 runs (18 atoms, 36 k-points): from 13 s (bands at 21 k-points) to 39 s (bands at 68 k-points) on 16 vCPUs, summing to 3.4 min.", "Gaussian-process model of a hybrid's correction to the bands, 3 runs: 1 to 3 s each on 4 vCPUs (AMD EPYC), summing to 6 s.", "HSE06+SOC single point with band energies, 3 runs (18 atoms, 12 k-points, light settings): from 63 s (bands at 9 k-points) to 1.9 min (bands at 12 k-points) on 32 vCPUs (Intel Xeon), summing to 4.4 min.", "BoltzTraP2, band interpolation and Boltzmann transport (18 atoms, 8 bands, 266 irreducible k-points): 4 s on 4 vCPUs (AMD EPYC).", "BoltzTraP2, band interpolation and search for valleys (18 atoms, 8 bands, 266 irreducible k-points): 2 s on 4 vCPUs (AMD EPYC).", "Together these used 3.3 vCPU-hours."]}}